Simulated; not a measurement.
{"material": "amorphous Si₁₁Se₈₉", "family": "selector and phase-change alloys", "design": {"base": "Se", "second": "Si", "second_percent": 11, "third": null, "third_percent": 0, "fourth": null, "fourth_percent": 0}, "nominal_atomic_percent": {"Se": 89.0, "Si": 11.0}, "method": "One cell of this glass, which learned potentials quenched from the melt and DFT then relaxed. One cell's values scatter about the glass's. The melts were cooled under a load, which was chosen to bring six trial glasses near their measured densities. So fast a quench leaves more disorder than a real glass has, and the composition may really crystallise or unmix. VASP then calculated the cells in r²SCAN+rVV10 at one k-point, without spin. A cell counts as relaxed if no force is over 0.15 eV/Å. A learned potential proposes how the ions follow a strain or a field, and directions in which it slides are pinned. That can leave one cell's modulus a fifth too high. The moduli are Voigt's averages, an upper bound. Neighbours are counted within 0.4 Å of the sum of their covalent radii but not across four-membered rings, and their means are over the atoms. The mean bond length averages each kind of bond's median. The formation energy is from the elements' crystals and molecules, whose runs had their own cutoff and k-meshes, with no correction. The electrons' responses are plain r²SCAN's. The spectrum is of independent electrons on a finer mesh, with the empty bands raised by HSE06's shift. Tauc's line is fitted where α is 100,000 to 400,000 per cm. The index is at 1550 nm, from that spectrum alone. The index leaves out the defects' absorption, below the Tauc gap or under 0.25 eV in r²SCAN. A nearly gapless cell's index can be a fifth from the others'.", "check_against_measurements": {"summary": "Against measurements on chalcogenide films and glasses, this method's mean error, and its root-mean-square error in a change, were: density 3% low and 4% (32 cases, and 1 with no value); Young's modulus 14% low and 20% (32 cases); index 7% high and 11% (18 cases); dielectric constant κ 4% high and 24% (8 cases, and 2 with no value); Tauc gap 22% low and 29% (27 cases). Over amorphous materials of all sorts, they were 1% high and 2% for 50 bond lengths, and 1% high and 13% for 53 coordination numbers. Between like materials the Tauc gap did no better than predicting no change. There were too few cases to judge dielectric constant κ. No formation energy or thermal conductivity was compared.", "properties": {"density": {"bar": "met", "least_change_taken_as_resolved": "10%"}, "Young's modulus": {"bar": "missed, with an error in a change of 20%, against a bar of 13% and 44% for predicting no change", "least_change_taken_as_resolved": "22%"}, "refractive index": {"bar": "missed, with an error in a change of 11%, against a bar of 3.5% and 22% for predicting no change", "least_change_taken_as_resolved": "13%"}, "mean bond length": {"bar": "missed, with an error in a change of 2.7% among films, against a bar of 2% and 22% for predicting no change", "least_change_taken_as_resolved": "4%"}, "mean coordination number": {"bar": "missed, with an error in a change of 13% (15% among films), against a bar of 10% and 69% for predicting no change", "least_change_taken_as_resolved": "17%"}}, "failed": {"Tauc gap, between like materials": "an error in a change of 29%, against a bar of 9% and 24% for predicting no change"}}, "atoms_in_the_cell": {"Se": 89, "Si": 11}, "density_g_per_cm3": 3.912, "youngs_modulus_gpa": 11.127, "mean_coordination": 2.22, "mean_bond_length_angstrom": 2.332, "formation_energy_ev_per_atom": -0.077, "static_dielectric_constant": 6.846, "refractive_index": 2.408, "tauc_gap_ev": 1.723, "bulk_modulus_gpa": 8.906, "shear_modulus_gpa": 4.307, "electronic_dielectric_constant": 5.845, "hse06_gap_between_levels_at_gamma_ev": 2.119, "failures": [], "structure_from_the_learned_potential": {"cubic_cell_side_angstrom": 14.738, "positions_angstrom": {"Se": [[7.382, 6.128, 6.832], [8.335, 10.284, 11.687], [0.423, 11.465, 4.369], [13.556, 5.429, 13.28], [3.34, 1.3, 14.224], [3.354, 9.155, 4.182], [13.84, 1.663, 2.7], [8.038, 8.008, 11.899], [9.798, 7.305, 2.055], [12.718, 11.869, 1.577], [10.629, 5.624, 10.673], [0.02, 5.349, 2.281], [9.47, 12.628, 3.707], [7.229, 9.892, 5.023], [9.685, 7.201, 4.417], [7.231, 4.058, 10.829], [6.265, 6.982, 8.614], [2.7, 4.16, 12.689], [14.206, 13.173, 5.766], [12.627, 3.532, 14.367], [13.817, 8.746, 14.716], [0.268, 0.487, 12.397], [2.638, 0.956, 7.769], [6.386, 13.884, 12.572], [9.171, 9.56, 1.687], [7.197, 14.299, 10.402], [7.772, 10.984, 8.174], [10.127, 2.062, 9.917], [2.749, 11.681, 7.604], [0.94, 9.088, 10.783], [1.461, 7.751, 12.569], [4.618, 5.645, 12.519], [5.667, 12.923, 3.762], [10.323, 2.46, 12.251], [11.335, 10.506, 5.44], [4.413, 5.51, 8.94], [7.729, 13.007, 6.94], [11.83, 4.135, 5.002], [3.34, 5.478, 6.889], [4.445, 3.734, 5.714], [5.227, 11.855, 12.795], [5.777, 10.844, 9.35], [12.771, 1.196, 6.932], [8.734, 13.973, 1.948], [8.854, 4.251, 7.43], [11.218, 4.279, 2.717], [13.453, 3.39, 9.972], [9.821, 12.072, 14.361], [13.931, 9.972, 7.724], [6.055, 7.835, 2.091], [3.262, 8.644, 13.86], [12.735, 9.571, 1.896], [1.941, 3.976, 2.114], [10.8, 14.611, 7.218], [1.673, 8.801, 2.573], [2.366, 3.246, 10.585], [1.054, 1.908, 14.077], [11.631, 12.793, 8.443], [4.059, 9.806, 8.107], [2.379, 12.663, 9.722], [12.294, 7.385, 13.475], [3.031, 12.579, 13.174], [9.465, 7.543, 10.038], [8.515, 1.779, 4.358], [13.916, 13.643, 13.775], [6.076, 1.2, 9.136], [12.069, 0.098, 14.617], [2.254, 10.09, 0.667], [4.893, 5.432, 0.095], [13.778, 1.26, 9.029], [6.203, 11.639, 1.836], [6.893, 2.221, 14.106], [4.811, 0.041, 7.516], [10.186, 14.191, 13.387], [0.707, 3.292, 5.672], [9.828, 1.234, 2.488], [10.475, 10.675, 12.602], [6.78, 4.434, 2.673], [0.079, 12.447, 10.108], [8.692, 5.198, 14.17], [3.256, 13.883, 0.384], [0.708, 4.469, 9.419], [0.193, 12.467, 2.311], [14.495, 10.897, 11.833], [11.461, 7.103, 7.373], [6.465, 2.177, 3.344], [13.565, 7.554, 4.66], [4.72, 7.297, 3.977], [2.689, 0.923, 3.961]], "Si": [[6.834, 4.268, 0.386], [7.523, 12.148, 4.827], [1.057, 2.461, 3.575], [13.246, 3.702, 1.836], [2.724, 2.23, 5.882], [11.675, 6.395, 5.209], [8.289, 3.443, 12.76], [9.183, 4.131, 9.662], [12.59, 8.809, 6.321], [12.765, 11.71, 6.764], [7.139, 9.715, 2.76]]}}, "structure_relaxed_by_dft": {"cubic_cell_side_angstrom": 14.604, "positions_angstrom": {"Se": [[7.321, 6.192, 6.91], [8.255, 9.943, 11.452], [0.238, 11.316, 4.341], [13.74, 5.31, 13.045], [3.448, 1.221, 14.148], [2.817, 9.256, 4.52], [13.81, 1.732, 2.702], [8.174, 7.741, 12.177], [9.198, 7.054, 1.913], [12.395, 11.679, 1.434], [10.742, 5.37, 10.405], [14.579, 5.414, 2.171], [9.225, 12.236, 3.408], [6.987, 9.802, 5.003], [9.482, 7.287, 4.271], [7.324, 3.883, 10.731], [6.28, 6.964, 8.776], [2.95, 4.215, 12.698], [14.056, 13.055, 5.783], [12.73, 3.408, 14.065], [13.702, 8.591, 14.483], [0.328, 0.492, 12.337], [2.567, 1.041, 7.679], [6.426, 13.675, 12.441], [8.414, 9.217, 1.375], [7.14, 14.221, 10.254], [7.628, 11.056, 8.075], [10.121, 1.808, 9.6], [2.527, 11.614, 7.474], [1.519, 9.381, 10.851], [1.661, 7.756, 12.472], [4.821, 5.74, 12.378], [5.441, 12.827, 3.676], [10.443, 2.205, 11.925], [11.109, 10.535, 5.399], [4.461, 5.453, 9.151], [7.585, 13.029, 6.749], [11.589, 4.122, 4.803], [3.36, 5.437, 7.114], [4.585, 3.825, 5.854], [5.244, 11.659, 12.664], [5.621, 10.921, 9.246], [12.866, 1.403, 6.723], [8.518, 13.731, 1.767], [8.607, 4.135, 7.273], [11.079, 4.237, 2.488], [13.545, 3.214, 10.064], [9.757, 11.826, 14.085], [13.519, 9.899, 7.843], [5.329, 7.65, 2.53], [3.286, 8.458, 14.051], [12.356, 9.369, 1.67], [1.972, 4.155, 1.997], [10.792, 0.123, 6.851], [1.414, 8.692, 2.726], [2.621, 3.129, 10.657], [1.187, 1.922, 13.996], [11.371, 12.995, 8.309], [3.933, 9.804, 8.035], [2.221, 12.755, 9.499], [12.38, 7.209, 13.061], [3.035, 12.378, 13.079], [9.505, 7.326, 10.189], [8.396, 1.537, 4.352], [13.832, 13.542, 13.725], [5.935, 1.244, 9.075], [11.91, 0.071, 14.511], [2.123, 9.962, 0.86], [5.386, 5.588, 0.047], [13.831, 1.222, 8.804], [5.81, 11.458, 1.767], [7.017, 2.128, 14.019], [4.701, 0.025, 7.441], [10.112, 13.99, 13.168], [0.836, 3.542, 5.573], [9.7, 1.021, 2.476], [10.407, 10.553, 12.225], [7.222, 4.425, 2.662], [14.558, 12.386, 10.051], [9.114, 4.913, 13.944], [3.224, 13.667, 0.431], [0.918, 4.323, 9.526], [14.577, 12.292, 2.256], [14.527, 10.898, 11.865], [11.012, 7.089, 7.187], [6.428, 2.297, 3.35], [13.366, 7.54, 4.698], [4.288, 7.417, 4.625], [2.793, 1.108, 3.905]], "Si": [[7.186, 4.202, 0.367], [7.324, 12.038, 4.687], [1.153, 2.635, 3.497], [13.162, 3.697, 1.703], [2.799, 2.379, 5.846], [11.432, 6.379, 5.051], [8.465, 3.197, 12.575], [9.218, 3.927, 9.449], [12.275, 8.786, 6.303], [12.518, 11.693, 6.784], [6.605, 9.517, 2.772]]}}, "run_times": ["melt and quench on a learned NEP in LAMMPS, and an anneal on PET-MAD-S 1.6, 6 runs (100 atoms): 1,051 to 1,224 s each on 4 vCPUs (AMD EPYC).", "r²SCAN+rVV10 relaxation in VASP, 6 runs (100 atoms): 1,318 to 1,938 s each on 16 vCPUs (AMD EPYC).", "r²SCAN response to a field in VASP, 4 runs (100 atoms): 1,537 to 2,838 s each on 16 vCPUs (AMD EPYC).", "r²SCAN+rVV10 force constants in VASP, 4 runs (100 atoms): 404 to 847 s each on 16 vCPUs (AMD EPYC, Intel Xeon).", "r²SCAN+rVV10 elastic constants in VASP, 6 runs (100 atoms): 848 to 1,356 s each on 16 vCPUs (AMD EPYC, Intel Xeon).", "HSE06 levels in VASP, 4 runs (100 atoms): 176 to 279 s each on 16 vCPUs (AMD EPYC).", "r²SCAN optical spectrum in VASP, 4 runs (100 atoms): 420 to 645 s each on 16 vCPUs (AMD EPYC, Intel Xeon)."]}